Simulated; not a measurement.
{"formula": "MgHfRhIn", "space_group": "P4mm", "property": "electric field gradients and quadrupole couplings", "method": {"name": "r²SCAN", "program": "dft", "known_error": "In our tests on 74 crystals, none a known magnet or with a U, 83 quadrupole couplings lay typically 10% from the measured ones, but small ones can be far off, and in four salts with nearly degenerate d orbitals Fe's Mössbauer splittings were mostly 1.6 to 3 times too large."}, "notes": ["The gradients are for atoms at rest. Vzz is the tensor's principal value of largest size. A coupling is the size of eQVzz/h, for the isotope's tabulated quadrupole moment Q (Stone, IAEA, INDC(NDS)-0833, 2021).", "Spin–orbit coupling is left out, which can move the gradients at and beside Hf and In. In our tests it moved some heavy elements' by next to nothing, and Bi's in Bi₂Se₃ by over half.", "The gradients are those of the magnetic state, whose order, uneven filling of the orbitals or slight distortion can give a site a gradient or an asymmetry that the structure's symmetry forbids. Where it makes a site's atoms differ, the largest is given. An NQR line leaves out the hyperfine field of that order, which would split it."], "caution": "Some of these results are doubtful; see the notes after them.", "structure": {"cell": {"a": 3.168, "c": 7.517}, "sites": [["Mg", "1a", 0, 0, 0], ["Hf", "1a", 0, 0, 0.4238], ["Rh", "1b", 0.5, 0.5, 0.2152], ["In", "1b", 0.5, 0.5, 0.7149]], "relaxed_in": "r²SCAN", "starting_structure": "a calculated one from the Alexandria database"}, "values": {"sites": {"Mg": {"Vzz_1e21_V_per_m2": 0.45, "asymmetry": 0.0, "isotope": "25Mg", "quadrupole_coupling_size_MHz": 2.19, "highest_NQR_line_MHz": 0.656}, "Hf": {"Vzz_1e21_V_per_m2": 10.3, "asymmetry": 0.0, "isotope": "177Hf", "quadrupole_coupling_size_MHz": 838, "highest_NQR_line_MHz": 180}, "Rh": {"Vzz_1e21_V_per_m2": -0.62, "asymmetry": 0.0}, "In": {"Vzz_1e21_V_per_m2": -1.87, "asymmetry": 0.0, "Vzz_axis": "along c", "isotope": "115In", "quadrupole_coupling_size_MHz": 34.9, "highest_NQR_line_MHz": 5.81}}}, "ground_state": {"method": "r²SCAN", "program": "dft", "energy_above_hull_meV_per_atom": 45, "magnetic_order": "ferromagnetic", "kind_of_order_is_decided_in_this_method": false}, "notes_on_the_results": {"notes": ["By Löwdin's projections, In's p orbital along the axis of Vzz holds 1.04 electrons, and the two across it 0.82 each on average. These counts move charge from anions to cations, so they compare only between sites with like neighbours, and to about 0.03 electron. In our tests such counts followed large changes of a gradient, but not always those of about 10%.", "At Mg, Hf and Rh, a coarser mesh of k-points may change the gradient by up to a quarter, or by 0.04 × 10²¹ V/m² where it is small.", "The remaining notes are on the crystal's structure and ground state.", "The magnetic order is undecided, since the lowest states are too close to rank with confidence. DFT often gives a metal weak moments that the real one lacks, so this one's may not be real."]}, "run_times": {"this_property": ["r²SCAN single point with electric field gradients, 2 runs (4 atoms, spin-polarised): 60 s (5,184 k-points) and 2.1 min (12,960 k-points) on 16 vCPUs (AMD EPYC).", "r²SCAN single point (4 atoms, 2,700 k-points, spin-polarised): 2.4 min on 4 vCPUs (AMD EPYC).", "Together these used 60 vCPU-minutes."]}}